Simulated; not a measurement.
{"formula": "Na2S", "space_group": "Fm-3m", "property": "the bulk modulus, at the volume where the RPA's energy is least", "method": {"name": "a repeat of the RPA on the bulk modulus, starting from the crystal as relaxed in r²SCAN", "program": "our DFT code", "as_run": ["Only the RPA's energies were repeated. The cells and the curve's shape are the same in both results."], "by_quantity": ["bulk modulus: RPA"], "the_first_calculation_in_general": "Exact exchange plus correlation in the random-phase approximation (RPA), on r²SCAN's orbitals, at five volumes, without vibrations. The ground state's own method gives the curve's shape. Against measurements listed by Goldzak et al. (2022) and Levämäki et al. (2014), it missed on average by 2% for seven simple insulators, 4% for ten nonmagnetic transition metals and 7% for five soft metals. r²SCAN missed by 3, 8 and 6%. VASP gives the exchange and correlation energies, or our DFT code for a soft metal, and in a check the other repeats them. Our own scripts choose the cells, combine and extrapolate the runs, and fit the curve.", "caveats": ["The error is judged from the energies' scatter and their changes with the settings, and from the error of the volume, on which a modulus depends steeply. It leaves out the RPA's own error."]}, "notes": ["Our DFT code calculated the energy by the RPA, with exact exchange, on r²SCAN's orbitals, at 18.83, 20.81, 23.00, 25.42 and 28.09 Å³ per atom.", "The error is judged from the energies' scatter and their changes with the settings, and from the error of the volume, on which a modulus depends steeply. It leaves out the RPA's own error. The calculations went as far as 64 k-points.", "Only the RPA's energies were repeated. The cells and the curve's shape are the same in both results."], "structure": {"cell": {"a": 6.511}, "sites": [["Na", "8c", 0.25, 0.25, 0.25], ["S", "4a", 0, 0, 0]], "relaxed_in": "r²SCAN", "starting_structure": "a measured one from the Crystallography Open Database"}, "values": {"bulk_modulus_by_the_RPA_in_GPa": 31}, "notes_on_the_results": {"notes": ["Bulk modulus by the RPA: 31 ± 2 GPa, at zero pressure and without vibrations. That is at 22.80 Å³ per atom, where its energy is least.", "From the same cells r²SCAN gives 31 GPa, at its own 23.00 Å³ per atom.", "At those volumes the RPA's energy lies 94, 18, 0, 23 and 82 meV per atom above the lowest of them, and r²SCAN's figures are 103, 24, 0, 20 and 76.", "r²SCAN's curve is scaled and tilted to fit the RPA's energies, which scatter about it by 0.7 meV per atom. The symmetry is kept, so nothing here tests whether the crystal is stable."], "on_the_method": {"uncertainty_of_the_calculation": {"bulk modulus": "1.6 GPa"}}}, "run_times": {"this_calculation": ["Our DFT code, r²SCAN single point, 5 runs (3 atoms, 6×6×6 k-mesh, 1,100 eV cutoff): 2 to 4 s each on 4 vCPUs (AMD EPYC), summing to 13 s.", "Our DFT code, RPA@r²SCAN total energy with its ground state, 5 runs (3 atoms, 3×3×3 k-mesh, 400 eV response cutoff): from 29 s (490 empty bands) to 92 s (401 empty bands) on 16 vCPUs, summing to 5.7 min.", "Our DFT code, RPA@r²SCAN total energy at reduced cutoffs with its ground state, 10 runs (3 atoms, 200 eV response cutoff): from 13 s (3×3×3 k-mesh, 173 empty bands) to 2.0 min (4×4×4 k-mesh, 173 empty bands) on 16 vCPUs, summing to 9.9 min.", "Together these used 4.2 vCPU-hours."]}}